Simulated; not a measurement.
{"formula": "WSb2S", "space_group": "C2/m", "property": "orbital make-up of the electronic states", "method": {"name": "r²SCAN, with Löwdin's projections of the states", "program": "our DFT code", "known_error": "In our tests on 61 crystals, our DFT code and VASP agreed within 0.05 eV on a centre and 1 point on a share nine times in ten, but another choice of orbitals often changes a share by 10 to 60% of itself, and typically moves a centre by 0.1 eV, or by 0.3 for an early metal's d and 0.7 for a metal's p."}, "notes": ["Our DFT code projects the states on free atoms' orbitals, made orthogonal by Löwdin's method, and our own script averages over energy, so counts and shares are approximate.", "A shell's centre is the mean energy of the middle 80% of its filled states, over all its element's atoms, and its marks are the means around their 10% and 90% points. Its count includes its share of the bonds, so a formally empty shell has one too.", "Energies are from the Fermi level, and states are counted down to −17 eV. A shell may have gaps between its marks, so its centre is a mean and needn't be a level. Weight in a distant band can pull a mark far out, and the centre too.", "Densities of states are of both spins, and are converged to about 5%, except beside narrow peaks and in dips. Those at the Fermi level are averaged over about 0.1 eV, so beside a steep edge they take in its tail.", "The rest of the states lies in shells that aren't named, such as most elements' outer s, or in no orbital, as between the atoms. Most metals' empty p shells aren't projected on, so their neighbours' counts and shares take in part of that weight.", "These states are calculated without spin–orbit coupling, which would split Sb 5p and W 5d."], "structure": {"cell": {"a": 18.462, "b": 3.231, "c": 6.538, "beta": 94.05}, "sites": [["W", "4i", 0.2439, 0, 0.3318], ["Sb", "4i", 0.0224, 0, 0.7962], ["Sb", "4i", 0.1731, 0, 0.925], ["S", "4i", 0.3441, 0, 0.5869]], "relaxed_in": "r²SCAN", "starting_structure": "a calculated one from the Alexandria database"}, "values": {"filled_shells": {"W 5d": {"electrons_per_atom": 5.1, "centre_eV": -3.54, "lower_mark_eV": -8.0, "upper_mark_eV": -1.3}, "Sb 5s": {"electrons_per_atom": 1.7, "centre_eV": -9.54, "lower_mark_eV": -12.0, "upper_mark_eV": -4.7}, "Sb 5p": {"electrons_per_atom": 3.2, "centre_eV": -3.34, "lower_mark_eV": -8.0, "upper_mark_eV": -1.3}, "S 3p": {"electrons_per_atom": 4.3, "centre_eV": -4.75, "lower_mark_eV": -6.6, "upper_mark_eV": -2.2}}, "states_at_the_fermi_level_per_eV_per_atom": 0.15, "mean_states_per_eV_per_atom_in_ranges_from_the_fermi_level": {"−1.5 to 0 eV": 0.29, "−0.3 to 0 eV": 0.15, "0 to 0.3 eV": 0.16, "0 to 1.5 eV": 0.46}, "shares_at_the_fermi_level_percent": {"Sb 5p": 43, "W 5d": 42, "S 3p": 6, "Sb 5s": 4, "the rest": 5}, "states_at_the_fermi_level_per_eV_per_atom_of_its_element": {"W 5d": 0.25, "Sb 5s": 0.012, "Sb 5p": 0.13, "S 3p": 0.036}}, "ground_state": {"method": "r²SCAN", "program": "our DFT code", "energy_above_hull_meV_per_atom": 54, "magnetic_order": "none"}, "notes_on_the_results": {"notes": ["Within 1.5 eV of the Fermi level the density of states, per eV and atom and averaged over about 0.1 eV, is highest (0.82) at the upper end of that range. Within 1.5 eV of the Fermi level it is lowest (0.14) at −0.30 eV."]}, "run_times": {"this_property": ["Our DFT code, r²SCAN single point with density of states (8 atoms, 726 k-points, 4,410-point k-mesh for the density of states): 59 s on 16 vCPUs (AMD EPYC)."]}}